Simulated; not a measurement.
{"formula": "Sr3Zn3Ga2", "space_group": "Cmcm", "property": "plasma frequency and Fermi velocity", "method": {"name": "r²SCAN", "program": "The DFT code and BoltzTraP2 26.3.1", "known_error": "In our tests on 28 metals, its plasma frequencies missed the measured ones by 13% in the median and were mostly too high, most of all in the magnets Fe and FeSn, at 1.7 and 2.6 times the measured."}, "notes": ["BoltzTraP2 interpolated the bands from 1725 irreducible k-points. The sums over the Fermi surface are at 300 K, without spin–orbit coupling. The plasma frequency is Drude's, unscreened. All electrons are taken to have one mean free path λ, which isn't calculated. Correlations that make electrons heavier are left out."], "values": {"plasma_frequency_eV": 2.96, "rms_fermi_velocity_1e5_m_per_s": 4.11, "resistivity_times_mean_free_path_1e-16_ohm_m2": 24.8, "lowest_plasma_frequency_eV": 2.03, "highest_plasma_frequency_eV": 3.6, "resistivity_times_mean_free_path_along_best_axis_1e-16_ohm_m2": 16.4, "resistivity_times_mean_free_path_along_worst_axis_1e-16_ohm_m2": 47.2}, "structure": {"cell": {"a": 4.665, "b": 11.101, "c": 15.699}, "sites": [["Sr", "4c", 0, 0.0938, 0.25], ["Sr", "8f", 0, 0.3934, 0.0997], ["Zn", "4c", 0, 0.7903, 0.25], ["Zn", "8f", 0, 0.1119, 0.0398], ["Ga", "8f", 0, 0.3085, 0.6022]], "relaxed_in": "r²SCAN", "starting_structure": "a calculated one from the Alexandria database"}, "ground_state": {"method": "r²SCAN", "program": "dft", "energy_above_hull_meV_per_atom": 18, "magnetic_order": "none"}, "notes_on_the_results": {"notes": ["The plasma frequency is 3.60 eV along a, 3.04 along c and 2.03 along b, with a root mean square of 2.96. On their own k-mesh, these sums have 0.50 states per eV and atom at the Fermi level.", "The resistivity times λ is 16.4 × 10⁻¹⁶ Ω m² along a, 25.7 along c and 47.2 along b, with a harmonic mean of 24.8."]}, "run_times": {"this_property": ["r²SCAN single point with band energies, 9 runs (16 atoms, 120 k-points): from 16 s (bands at 50 k-points) to 2.0 min (bands at 1,725 k-points) on 16 vCPUs (AMD EPYC), summing to 8.5 min.", "BoltzTraP2, band interpolation and Boltzmann transport, 5 runs (16 atoms, 8 bands): from 2 s (50 irreducible k-points) to 17 s (1,725 irreducible k-points) on 4 vCPUs (AMD EPYC), summing to 31 s.", "Together these used 2.3 vCPU-hours."]}}